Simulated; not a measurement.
{"formula": "La2MgCu4Zn3", "space_group": "P-4m2", "property": "electric field gradients and quadrupole couplings", "method": {"name": "r²SCAN", "program": "dft", "known_error": "In our tests on 74 crystals, 83 quadrupole couplings of various elements lay typically 10% from the measured ones, and within 25% four times in five, though small ones can be far off."}, "notes": ["The gradients are for atoms at rest. Vzz is the tensor's principal value of largest size. A coupling is the size of eQVzz/h, for the isotope's tabulated quadrupole moment Q (Stone, IAEA, INDC(NDS)-0833, 2021). A site's number counts its element's sites in the structure's order."], "caution": "Some of these results are doubtful; see the notes after them.", "structure": {"cell": {"a": 4.221, "c": 10.586}, "sites": [["La", "2g", 0, 0.5, 0.2676], ["Mg", "1a", 0, 0, 0], ["Cu", "1c", 0.5, 0.5, 0.5], ["Cu", "1d", 0, 0, 0.5], ["Cu", "2g", 0, 0.5, 0.8532], ["Zn", "1b", 0.5, 0.5, 0], ["Zn", "2g", 0, 0.5, 0.6174]], "relaxed_in": "r²SCAN", "starting_structure": "a calculated one from the Alexandria database"}, "values": {"sites": {"La": {"Vzz_1e21_V_per_m2": 2.13, "asymmetry": 0.33, "isotope": "139La", "quadrupole_coupling_size_MHz": 10.6, "highest_NQR_line_MHz": 2.25}, "Mg": {"Vzz_1e21_V_per_m2": -0.37, "asymmetry": 0.0, "isotope": "25Mg", "quadrupole_coupling_size_MHz": 1.79, "highest_NQR_line_MHz": 0.536}, "Cu1": {"Vzz_1e21_V_per_m2": 1.52, "asymmetry": 0.0, "Vzz_axis": "along c", "isotope": "63Cu", "quadrupole_coupling_size_MHz": 8.1, "highest_NQR_line_MHz": 4.05}, "Cu2": {"Vzz_1e21_V_per_m2": 1.73, "asymmetry": 0.0, "Vzz_axis": "along c", "isotope": "63Cu", "quadrupole_coupling_size_MHz": 9.22, "highest_NQR_line_MHz": 4.61}, "Cu3": {"Vzz_1e21_V_per_m2": 2.53, "asymmetry": 0.92, "Vzz_axis": "at right angles to c", "isotope": "63Cu", "quadrupole_coupling_size_MHz": 13.4, "highest_NQR_line_MHz": 7.62}, "Zn1": {"Vzz_1e21_V_per_m2": -1.59, "asymmetry": 0.0, "isotope": "67Zn", "quadrupole_coupling_size_MHz": 4.7, "highest_NQR_line_MHz": 1.41}, "Zn2": {"Vzz_1e21_V_per_m2": -1.1, "asymmetry": 0.29, "isotope": "67Zn", "quadrupole_coupling_size_MHz": 3.23, "highest_NQR_line_MHz": 0.954}}}, "ground_state": {"method": "r²SCAN", "program": "dft", "energy_above_hull_meV_per_atom": 67, "magnetic_order": "none"}, "notes_on_the_results": {"notes": ["By Löwdin's projections, Cu1's d orbitals hold 9.77 electrons, and dxy + dx²−y² − (dxz + dyz)/2 − dz² is +0.02, with z along the axis of Vzz; Cu2's d orbitals hold 9.77 electrons, and dxy + dx²−y² − (dxz + dyz)/2 − dz² is +0.01, with z along the axis of Vzz; Cu3's d orbitals hold 9.79 electrons, and dxy + dx²−y² − (dxz + dyz)/2 − dz² is 0.00, with z along the axis of Vzz. These counts move charge from anions to cations, so they compare only between sites with like neighbours, and to about 0.03 electron. A positive imbalance makes Vzz more positive, but uneven p orbitals, which aren't counted, often outweigh it.", "At La, Mg, Zn1 and Zn2, a coarser mesh of k-points may change the gradient by up to a quarter, or by 0.04 × 10²¹ V/m² where it is small.", "Where the asymmetry is near 1, Vzz's sign and axis say little."]}, "run_times": {"this_property": ["r²SCAN single point with electric field gradients (10 atoms, 2,250 k-points): 48 s on 16 vCPUs (AMD EPYC).", "r²SCAN single point with electric field gradients (10 atoms, 968 k-points): 82 s on 4 vCPUs (AMD EPYC).", "r²SCAN single point (10 atoms, 486 k-points): 68 s on 4 vCPUs (AMD EPYC).", "Together these used 23 vCPU-minutes."]}}